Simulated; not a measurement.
{"formula": "Pb3P4O13", "space_group": "P-1", "property": "lattice thermal conductivity", "of": {"temperature_K": 600}, "method": {"name": "the phonons' Boltzmann equation with three-phonon, four-phonon and isotope scattering, and wave-like tunnelling between branches, on forces from r²SCAN", "program": "The DFT code, phono3py 4.13 and FourPhonon 1.3, with our own scripts for the force constants", "known_error": "In our tests near 300 K, some in PBEsol, crystals that were too anharmonic for this method or had imaginary modes came out at 0.3 to 4 times the measured value."}, "notes": ["An element's sites are numbered in the order in which the structure lists them.", "Wavevectors q are in the reciprocal axes of the conventional cell.", "The vibrations are calculated without spin–orbit coupling, which can shift them with such heavy atoms.", "The remaining notes are on the crystal's structure and ground state.", "The gap in r²SCAN is typically 20 to 30% too narrow, by our tests.", "With spin–orbit coupling a gap in r²SCAN is usually too narrow, so it needn't be nearer the real one than the gap without."], "caution": "Some of these results are doubtful; see the notes after them.", "structure": {"cell": {"a": 7.371, "b": 7.857, "c": 10.224, "alpha": 102.07, "beta": 104.26, "gamma": 94.49}, "sites": [["Pb", "2i", 0.1933, 0.2307, 0.1495], ["Pb", "2i", 0.2542, 0.0218, 0.7707], ["Pb", "2i", 0.2934, 0.7729, 0.384], ["P", "2i", 0.1377, 0.4594, 0.8622], ["P", "2i", 0.1673, 0.1968, 0.4908], ["P", "2i", 0.3142, 0.8055, 0.0326], ["P", "2i", 0.3617, 0.5351, 0.6636], ["O", "2i", 0.0386, 0.1754, 0.582], ["O", "2i", 0.0374, 0.4849, 0.2182], ["O", "2i", 0.0745, 0.1483, 0.3353], ["O", "2i", 0.1165, 0.2832, 0.8952], ["O", "2i", 0.1574, 0.8872, 0.9465], ["O", "2i", 0.2279, 0.5982, 0.0054], ["O", "2i", 0.2353, 0.4083, 0.5239], ["O", "2i", 0.3001, 0.4632, 0.7841], ["O", "2i", 0.321, 0.7167, 0.6583], ["O", "2i", 0.3467, 0.1112, 0.5291], ["O", "2i", 0.3448, 0.8792, 0.1875], ["O", "2i", 0.4349, 0.4938, 0.3155], ["O", "2i", 0.4934, 0.8103, 0.9877]], "relaxed_in": "r²SCAN", "starting_structure": "a measured one from the Crystallography Open Database"}, "values": {"conductivity_W_per_m_K": null}, "ground_state": {"method": "r²SCAN", "program": "dft", "energy_above_hull_meV_per_atom": 0, "magnetic_order": "none"}, "notes_on_the_results": {"notes": ["The conductivity isn't settled, since at 600 K the calculated widths of its phonons are on average 12.5% of their frequencies, and we trust this perturbation theory only up to 8%. Without four-phonon scattering, whose calculated rates are unsure once they are so high, the mean width would be 6.9%. The fitted force constants give no imaginary phonon.", "The solution itself came to 0.76 W/(m K), as a mean over directions. That and the figures below may be far off, and count as no values. In our tests, crystals that were too anharmonic mostly came out at 0.4 to 0.9 times their measured conductivities, but CuI at 4 times. The force constants were fitted to the forces in 142 randomly displaced supercells, with Born charges found by perturbation theory with r²SCAN.", "By direction, the solution came to 0.69 W/(m K) along a, 0.76 along b and 0.79 along c, and its principal values are 0.66, 0.73 and 0.90. The lowest lies 40° from the normal to b and c.", "The heat capacity is 2.59 MJ/(m³ K). In displacements as large as classical thermal motion's, the cubic forces are 18% of the harmonic ones. The strongest bonds set that figure, which says little of a loosely held atom. Over all the modes, most of which carry little heat, the phonons' widths are on average 12.5% of their frequencies, and would be 6.9% without four-phonon scattering. Four-phonon collisions make 34% of the scattering of those that carry the heat.", "Half of the heat is carried by phonons below 34 cm⁻¹, and nine tenths below 523, in a spectrum that reaches 1244 and whose widest gap runs from 775 to 898. Half is carried by free paths of over 2.9 nm, in modes that hold 0.58% of the heat capacity. Half is carried by phonons that are faster than 1.7 km/s, and half by those that live longer than 1.5 ps. These medians follow whichever modes still carry the heat, so more scattering can raise them.", "By frequency, in steps of 200 cm⁻¹ from zero, the shares of the heat are 75, 8, 10, 1, 1 and 3%, with 2% above 1200. By branch, counted from the lowest at each wavevector, the first 6 carry 30, 18, 10, 2, 1 and 0%, and the other 114 together 39%.", "These are the 8 modes with the largest shares of the heat on this mesh of 125 wavevectors, each with its number of equivalent wavevectors, its frequency, speed and lifetime, and their joint share: branch 3 at q = (0, 0, 1/5), ×2, 29 cm⁻¹, 3.9 km/s, 3.9 ps, 5.0%; branch 1 at q = (0, 1/5, 0), ×2, 16 cm⁻¹, 2.2 km/s, 8.5 ps, 4.9%; branch 1 at q = (0, 0, 1/5), ×2, 13 cm⁻¹, 2.2 km/s, 8.3 ps, 3.4%; branch 2 at q = (0, 1/5, 0), ×2, 19 cm⁻¹, 2.4 km/s, 4.9 ps, 3.2%; branch 1 at q = (1/5, 0, 0), ×2, 16 cm⁻¹, 1.7 km/s, 8.1 ps, 2.8%; branch 2 at q = (0, 0, 1/5), ×2, 17 cm⁻¹, 2.5 km/s, 4.3 ps, 2.3%; branch 1 at q = (0, 1/5, −1/5), ×2, 15 cm⁻¹, 1.6 km/s, 7.3 ps, 2.1%; branch 3 at q = (0, 1/5, 0), ×2, 34 cm⁻¹, 3.0 km/s, 1.8 ps, 1.9%. The modes nearest Γ also stand for the longer waves that the mesh misses, so their shares, and those of the lowest frequencies, depend on the mesh. The four-phonon rates are sampled at random, so the lifetime and share of a mode that is scattered mostly that way can be far off.", "It would be 16% higher without four-phonon scattering, the same with one isotope of each element, and the same by relaxation times. Tunnelling between modes gives 74% of it, or 0.56 W/(m K), which is left out of the shares of the heat above. Our own correction for the longest sound waves, which phono3py's mesh samples poorly, gives 4% of the conductivity. In grains of 100 nm, whose walls scatter every phonon, it is 0.75 W/(m K), or 99% as much. That includes 0.56 W/(m K) of tunnelling, which was calculated again with the walls' scattering added to the modes' widths. Of the heat in those grains, tunnelling aside, half is carried below 34 cm⁻¹ and nine tenths below 529, and the lowest three branches carry 55%. With tunnelling, the conductivity within such a grain is 0.68 W/(m K) along a, 0.75 along b and 0.77 along c. Tunnelling isn't calculated again for the mean values without four-phonon scattering and with one isotope of each element, but is held at 0.56 W/(m K).", "By the fitted force constants, the lowest optical mode at Γ is 36 cm⁻¹, with 88% of its kinetic energy on Pb (33% on Pb1 and 31% on Pb2); and the lowest mode of the waves that double the cell, at q = (0, 0, 1/2), is 29 cm⁻¹, moving the atoms mostly along a, with 74% of its kinetic energy on Pb (36% on Pb1 and 28% on Pb2) and 17% on O. Under 40 cm⁻¹ the fit can be off by tens of cm⁻¹, and can hide a weak instability. A mode can be low because its atoms are heavy, so these shares needn't show which atom is held most loosely.", "At 600 K its phonons are strongly damped. Heat then also shifts their frequencies, which is left out, and can change the value by a third or more.", "A separate calculation of its harmonic spectrum, by frozen waves, found no imaginary mode at its own wavevectors.", "The remaining notes are on the crystal's structure and ground state.", "The ground state's band edges weren't searched for again with spin–orbit coupling, so its gap with that may be too wide."]}, "run_times": {"this_property": ["Drawing of randomly displaced supercells: 11 s on 4 vCPUs (Intel Xeon).", "r²SCAN single point, 146 runs: from 8 s (120 atoms, 4 k-points) to 88 s (200 atoms, 4 k-points) on 16 vCPUs, summing to 77 min.", "r²SCAN DFPT permittivity and Born charges with their ground state (40 atoms, 18 k-points, further k-points of its own for the field's response): 66 s on 16 vCPUs (Intel Xeon).", "phono3py and FourPhonon, phonon Boltzmann transport with three-phonon scattering and randomly sampled four-phonon processes, after a fit of force constants to given forces (40 atoms, 125 three-phonon q-points): 62 min on 16 vCPUs (AMD EPYC).", "Together these used 37 vCPU-hours."]}}